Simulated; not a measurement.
{"material": "ZrO2 with Ce on 9.38% of the cation sites, stress-free", "series": ["Fluorite oxides with 3 Ce on cation sites, in a cell of 32 formula units, stress-free: the host changes", "ZrO2 with 3 X on cation sites, in a cell of 32 formula units, stress-free: the element X changes", "ZrO2 with n Ce on cation sites, in a cell of 32 formula units, stress-free: the number n changes"], "method": "Plane-wave PAW DFT in our DFT code, with static nuclei, in a neutral periodic cell of 32 formula units, Zr29Ce3O64. Structures were searched with the learned potential PET-MAD, which also proposed the steps, and relaxed on r²SCAN+rVV10's forces at the k-point (¼, ¼, ¼). Values in r²SCAN, PBEsol and LDA are each relaxed again in that functional, on its own lattice, and HSE06's are single points on the r²SCAN+rVV10 structures. Energies, gaps and charges are taken on four k-points that include Γ, after a search for lower electronic states, which also tries spin in the main method, and in the others if the gap is narrow. A gap is between the last filled and the first empty level there, a defect's included. The smooth cutoff is centred at 570 eV, or 510 eV in HSE06. The cell's edges are free and its angles held, but for the monoclinic phase's own. The polar phase's long axis is a, its polar and spacer layers alternate along b, and its polar axis is c. Space groups are those of the pure oxides. Each phase was tested for a plateau by relaxing its atoms further, towards 0.001 eV/Å, and then its cell if they moved, and any fall of over 0.5 meV per formula unit was kept. The cations are in one fixed quasi-random arrangement. Coordinations are Hoppe's effective ones, with their weighted bond lengths. The search for the tetragonal phase leans against forms in which Hf and Zr lose their eighth bond, and of two searches for a sevenfold phase, one that keeps it whole is preferred to one that half collapses. Two cells' levels are lined up by the mean electrostatic potential at their O atoms. There is no vibrational, surface or interface energy.", "known_errors": ["The checks against measurements give mean differences, for r²SCAN+rVV10 unless another method is named. Our marks were set beforehand. A value's is in brackets, and changes between compositions or stresses have to be within 50% of their size, with 80% going the right way.", "The polar phase's lattice constants, against measured ones of HfO2 with Ce, Y or Zr and of ZrO2: 0.6% off on 16 values (mark 1%). This met our marks.", "The HSE06 gap, against a film of Hf0.5Zr0.5O2: 6% too high on 1 value (mark 10%). This met our marks.", "The tetragonal phase's energy over the monoclinic's at 0 K, against the heats of that change in hot HfO2 and ZrO2: 28% too high on 2 values (mark 30%); the change is 98% off. This missed our marks.", "Whether the dopants with which one lab found a high remanent polarisation (Y, La, Sr, Ba, Nd, Sm and Er) favour polar over monoclinic HfO2, at 6.25%, more than those with a low one (Al, Ga, In, Mg, Co and Ni): 42 of 42 pairs go the right way. This met our marks. The order within either group wasn't tested.", "Which way HfO2's phases move with more Y, Sr, Ba, Mg or Ce, against experiment: 5 of 6 go the right way. This met our marks. The wrong one is Mg's.", "Other dopants weren't checked, nor the effects of vacancies or strain.", "VASP's r²SCAN+rVV10 differs by 6% on 23 energies (of 36 meV per formula unit on average).", "In undoped crystals, on 33 energies (of 47 meV per formula unit on average), the differences from the RPA are 6% for r²SCAN+rVV10, 33% for r²SCAN, 13% for PBEsol, 35% for LDA and 50% for HSE06.", "A doped cell's stress-free phases are searched twice, the second time harder. So a lower form may remain.", "Another quasi-random arrangement of the dopants changed 84 energies between phases by 24% on average, and 28 meV per formula unit at most."], "energy_over_the_polar_phase_meV_per_formula_unit": {"monoclinic (P2₁/c)": {"r²SCAN+rVV10": -13.4, "r²SCAN": -30.5, "PBEsol": -33.0, "LDA": -17.9, "HSE06": -43.4, "methods_agree_on_the_sign": "yes"}, "antipolar orthorhombic (Pbca)": {"r²SCAN+rVV10": -8.1, "r²SCAN": -4.1, "PBEsol": -5.6, "LDA": -7.4, "HSE06": -1.4, "methods_agree_on_the_sign": "too close to tell"}, "tetragonal (P4₂/nmc)": {"r²SCAN+rVV10": 8.2, "r²SCAN": 13.7, "PBEsol": 5.7, "LDA": -13.7, "HSE06": 15.6, "methods_agree_on_the_sign": "no"}}, "lowest_of_these": {"r²SCAN+rVV10": "monoclinic", "r²SCAN": "monoclinic", "PBEsol": "monoclinic", "LDA": "monoclinic", "HSE06": "monoclinic"}, "r²SCAN+rVV10_over_the_polar_phase_in_two_other_quasi_random_arrangements_searched_once_meV_per_formula_unit": [{"monoclinic": -14.0, "antipolar": -8.7, "tetragonal": 13.1}, {"monoclinic": -13.3, "antipolar": -7.5, "tetragonal": 10.4}], "changes": {"from": "ZrO2, stress-free", "the monoclinic (P2₁/c) phase's energy over the polar phase's, in meV per formula unit": {"r²SCAN+rVV10": 20.8, "r²SCAN": 19.9, "PBEsol": 19.7, "LDA": 21.6, "HSE06": 19.3, "methods_agree_on_the_sign": "yes"}, "the antipolar orthorhombic (Pbca) phase's energy over the polar phase's, in meV per formula unit": {"r²SCAN+rVV10": 5.7, "r²SCAN": 5.9, "PBEsol": 5.6, "LDA": 5.8, "HSE06": 6.0, "methods_agree_on_the_sign": "yes"}, "the tetragonal (P4₂/nmc) phase's energy over the polar phase's, in meV per formula unit": {"r²SCAN+rVV10": -18.6, "r²SCAN": -16.7, "PBEsol": -20.3, "LDA": -23.8, "HSE06": -16.1, "methods_agree_on_the_sign": "yes"}, "the polar phase's gap, in eV": {"r²SCAN+rVV10": -2.06, "r²SCAN": -2.1, "PBEsol": -1.81, "LDA": -1.78, "HSE06": -1.58, "methods_agree_on_the_sign": "yes"}, "the polar phase's last filled and first empty levels, in eV": {"HSE06": [0.02, -1.57]}}, "phases": {"polar orthorhombic (Pca2₁)": {"search": "PET-MAD relaxed 51 starts, of which 51 kept this phase, and r²SCAN+rVV10 refined 2.", "r²SCAN+rVV10": {"a_b_c_A": [5.297, 5.1, 5.127], "volume_per_cation_site_A3": 34.62, "by_element": {"Ce": {"coordination": 6.8, "bond_A": 2.269, "bader_charge_e": 2.41}, "Zr": {"coordination": 6.7, "bond_A": 2.149, "bader_charge_e": 2.69}, "O": {"coordination": 3.4, "bond_A": 2.156, "bader_charge_e": -1.33}}, "mean_anion_shifts_from_fluorite_A": {"tetragonal_along_a": 0.348, "polar_along_c": 0.27, "antipolar_along_c": 0.266}, "rms_shift_from_the_pure_phase_A": 0.08}, "r²SCAN": {"a_b_c_A": [5.313, 5.111, 5.141]}, "PBEsol": {"a_b_c_A": [5.281, 5.09, 5.115]}, "LDA": {"a_b_c_A": [5.235, 5.056, 5.077]}, "gap_eV": {"r²SCAN+rVV10": 2.34, "r²SCAN": 2.3, "PBEsol": 2.06, "LDA": 2.12, "HSE06": 3.94}}, "monoclinic (P2₁/c)": {"search": "PET-MAD relaxed 51 starts, of which 51 kept this phase, and r²SCAN+rVV10 refined 2.", "r²SCAN+rVV10": {"a_b_c_A": [5.324, 5.172, 5.262], "angles_deg": [90.0, 90.0, 98.9], "volume_per_cation_site_A3": 35.78, "by_element": {"Ce": {"coordination": 6.7, "bond_A": 2.254, "bader_charge_e": 2.41}, "Zr": {"coordination": 6.7, "bond_A": 2.147, "bader_charge_e": 2.68}, "O": {"coordination": 3.4, "bond_A": 2.155, "bader_charge_e": -1.33}}}, "r²SCAN": {"a_b_c_A": [5.386, 5.203, 5.239], "angles_deg": [90.0, 90.0, 99.2]}, "PBEsol": {"a_b_c_A": [5.34, 5.176, 5.232], "angles_deg": [90.0, 90.0, 99.5]}, "LDA": {"a_b_c_A": [5.276, 5.132, 5.208], "angles_deg": [90.0, 90.0, 99.3]}, "gap_eV": {"r²SCAN+rVV10": 2.47, "r²SCAN": 2.42, "PBEsol": 2.18, "LDA": 2.25, "HSE06": 4.07}, "last_filled_and_first_empty_levels'_shifts_from_the_polar_phase_eV": {"HSE06": [-0.03, 0.1]}}, "antipolar orthorhombic (Pbca)": {"search": "PET-MAD relaxed 51 starts, of which 51 kept this phase, and r²SCAN+rVV10 refined 2.", "r²SCAN+rVV10": {"a_b_c_A": [5.284, 5.075, 5.125], "volume_per_cation_site_A3": 34.36, "by_element": {"Ce": {"coordination": 6.8, "bond_A": 2.268, "bader_charge_e": 2.41}, "Zr": {"coordination": 6.8, "bond_A": 2.153, "bader_charge_e": 2.69}, "O": {"coordination": 3.4, "bond_A": 2.159, "bader_charge_e": -1.33}}}, "r²SCAN": {"a_b_c_A": [5.294, 5.089, 5.14]}, "PBEsol": {"a_b_c_A": [5.27, 5.066, 5.113]}, "LDA": {"a_b_c_A": [5.231, 5.031, 5.074]}, "gap_eV": {"r²SCAN+rVV10": 2.46, "r²SCAN": 2.41, "PBEsol": 2.18, "LDA": 2.25, "HSE06": 4.05}, "last_filled_and_first_empty_levels'_shifts_from_the_polar_phase_eV": {"HSE06": [-0.11, 0.01]}}, "tetragonal (P4₂/nmc)": {"search": "PET-MAD relaxed 51 starts, of which 51 kept this phase, and r²SCAN+rVV10 refined 2.", "r²SCAN+rVV10": {"a_b_c_A": [5.22, 5.114, 5.119], "volume_per_cation_site_A3": 34.16, "by_element": {"Ce": {"coordination": 7.7, "bond_A": 2.301, "bader_charge_e": 2.42}, "Zr": {"coordination": 6.7, "bond_A": 2.159, "bader_charge_e": 2.7}, "O": {"coordination": 3.4, "bond_A": 2.172, "bader_charge_e": -1.33}}, "rms_shift_from_the_pure_phase_A": 0.08, "share_of_Hf_and_Zr_with_eight_bonds_of_those_that_vacancies_allow": 1}, "r²SCAN": {"a_b_c_A": [5.248, 5.125, 5.129]}, "PBEsol": {"a_b_c_A": [5.192, 5.1, 5.107]}, "LDA": {"a_b_c_A": [5.123, 5.062, 5.071]}, "gap_eV": {"r²SCAN+rVV10": 2.65, "r²SCAN": 2.59, "PBEsol": 2.35, "LDA": 2.44, "HSE06": 4.15}, "last_filled_and_first_empty_levels'_shifts_from_the_polar_phase_eV": {"HSE06": [-0.2, 0.02]}}, "non-polar orthorhombic (Pbcn)": {"search": "PET-MAD relaxed 51 starts, of which 28 kept this phase, and r²SCAN+rVV10 refined 3.", "not_found": "In r²SCAN+rVV10 it relaxed to a structure nearer to the tetragonal phase. It ended 0.08 Å rms from the pure tetragonal phase, with 0 atoms over 0.7 Å from its sites, and 5% of the way to the polar phase. That end lies at +8.2 meV per formula unit from the polar phase."}}, "r²SCAN+rVV10_structure_of_the_polar_phase": {"cell_A": [[10.593, 0.0, 0.0], [0.0, 10.201, 0.0], [0.0, 0.0, 10.253]], "fractional_positions": {"Ce": "0.0103 0.0015 0.0052; 0.2403 0.5017 0.2540; 0.5101 0.5032 0.5053", "Zr": "0.0143 0.0090 0.4989; 0.9832 0.2443 0.2521; 0.9839 0.2437 0.7506; 0.0153 0.5103 0.9973; 0.0129 0.5089 0.5032; 0.9841 0.7383 0.2515; 0.9851 0.7409 0.7460; 0.2378 0.0086 0.2512; 0.2332 0.0103 0.7477; 0.2649 0.2391 0.9939; 0.2641 0.2375 0.4992; 0.2343 0.5099 0.7505; 0.2674 0.7406 0.0008; 0.2641 0.7493 0.5041; 0.5175 0.0076 0.9979; 0.5165 0.0105 0.4989; 0.4854 0.2377 0.2424; 0.4849 0.2389 0.7514; 0.5153 0.5079 0.9984; 0.4874 0.7461 0.2507; 0.4860 0.7466 0.7530; 0.7349 0.0096 0.2498; 0.7352 0.0092 0.7483; 0.7643 0.2462 0.0007; 0.7673 0.2410 0.4998; 0.7341 0.5100 0.2483; 0.7372 0.5089 0.7515; 0.7638 0.7390 0.9984; 0.7649 0.7436 0.4990", "O": "0.1379 0.1445 0.1280; 0.1153 0.1453 0.3757; 0.1335 0.1449 0.6247; 0.1196 0.1483 0.8711; 0.0633 0.4062 0.1734; 0.1748 0.4060 0.4411; 0.0668 0.4117 0.6842; 0.1841 0.4103 0.9290; 0.1292 0.6502 0.1217; 0.1118 0.6463 0.3805; 0.1345 0.6443 0.6259; 0.1156 0.6428 0.8731; 0.0725 0.9076 0.1957; 0.1855 0.9156 0.4357; 0.0668 0.9095 0.6784; 0.1874 0.9048 0.9237; 0.3860 0.1016 0.1215; 0.3674 0.1067 0.3734; 0.3840 0.1103 0.6226; 0.3666 0.1052 0.8718; 0.3225 0.3327 0.1641; 0.4156 0.3444 0.4052; 0.3257 0.3498 0.6672; 0.4323 0.3411 0.9237; 0.3924 0.6138 0.1230; 0.3648 0.6233 0.3781; 0.3798 0.6171 0.6329; 0.3655 0.6068 0.8772; 0.3190 0.8429 0.1781; 0.4338 0.8477 0.4283; 0.3197 0.8474 0.6791; 0.4352 0.8413 0.9292; 0.6348 0.1431 0.1238; 0.6148 0.1447 0.3743; 0.6356 0.1452 0.6250; 0.6141 0.1434 0.8756; 0.5662 0.4091 0.1766; 0.6836 0.4040 0.4235; 0.5743 0.4053 0.6908; 0.6844 0.4121 0.9321; 0.6364 0.6438 0.1251; 0.6211 0.6505 0.3730; 0.6372 0.6468 0.6301; 0.6153 0.6437 0.8765; 0.5713 0.9095 0.1770; 0.6838 0.9115 0.4277; 0.5673 0.9119 0.6784; 0.6848 0.9084 0.9263; 0.8789 0.1153 0.1312; 0.8656 0.1067 0.3769; 0.8857 0.1080 0.6253; 0.8590 0.1144 0.8721; 0.8166 0.3449 0.1786; 0.9316 0.3424 0.4278; 0.8200 0.3447 0.6748; 0.9327 0.3421 0.9285; 0.8831 0.6074 0.1247; 0.8651 0.6068 0.3753; 0.8837 0.6086 0.6251; 0.8657 0.6034 0.8751; 0.8247 0.8491 0.1697; 0.9318 0.8419 0.4289; 0.8178 0.8438 0.6762; 0.9295 0.8307 0.9206"}}, "run_times": ["one phase's search with PET-MAD, and its r²SCAN+rVV10 relaxations in our DFT code, 15 runs (96 atoms): 174 to 553 s each on 4 vCPUs (AMD EPYC).", "one phase's search with PET-MAD, and its r²SCAN+rVV10 relaxations in our DFT code, 5 runs (96 atoms): 207 to 586 s each on 8 vCPUs (AMD EPYC).", "tighter r²SCAN+rVV10 relaxations of the phases in our DFT code, 12 runs (96 atoms): 66 to 182 s each on 8 vCPUs (AMD EPYC, Intel Xeon).", "r²SCAN+rVV10 single points in our DFT code, with a search for lower electronic states and Bader charges (96 atoms): 1,175 s on 8 vCPUs (AMD EPYC).", "the phases, bands and saddle relaxed again in r²SCAN, in our DFT code, with steps from PET-MAD (96 atoms): 2,720 s on 4 vCPUs (AMD EPYC).", "tighter r²SCAN relaxations of the phases in our DFT code (96 atoms): 430 s on 8 vCPUs (Intel Xeon).", "r²SCAN single points in our DFT code, with a search for lower electronic states (96 atoms): 481 s on 8 vCPUs (AMD EPYC).", "the phases, bands and saddle relaxed again in PBEsol, in our DFT code, with steps from PET-MAD (96 atoms): 2,074 s on 4 vCPUs (AMD EPYC).", "tighter PBEsol relaxations of the phases in our DFT code (96 atoms): 125 s on 8 vCPUs (AMD EPYC).", "PBEsol single points in our DFT code, with a search for lower electronic states (96 atoms): 276 s on 8 vCPUs (AMD EPYC).", "the phases, bands and saddle relaxed again in LDA, in our DFT code, with steps from PET-MAD (96 atoms): 2,527 s on 4 vCPUs (AMD EPYC).", "tighter LDA relaxations of the phases in our DFT code (96 atoms): 310 s on 8 vCPUs (Intel Xeon).", "LDA single points in our DFT code, with a search for lower electronic states (96 atoms): 406 s on 8 vCPUs (AMD EPYC).", "HSE06 single points in our DFT code, with a search for lower electronic states (96 atoms): 102 s on one H200.", "r²SCAN+rVV10 single points in our DFT code, with a search for lower electronic states, 2 runs (96 atoms): 152 to 160 s each on 8 vCPUs (AMD EPYC)."]}